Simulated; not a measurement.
{"formula": "SnP2O6F2", "space_group": "P-3", "property": "one free layer's structure and bands, and the energy to peel it off the crystal", "method": {"name": "r²SCAN+rVV10, with HSE06 for the gap that is marked so", "program": "dft", "known_error": "In our tests its exfoliation energies lay within the wide scatter of measurements for three crystals and 35% under the one measurement for a fourth, the gaps of 11 monolayers were on average a fifth narrower than tunnelling spectra give on a substrate (which itself narrows them), and the ionisation energies of three dichalcogenides were within 0.15 eV of the usual values on a substrate, so that with the narrow gaps their affinities came out 0.4 to 0.6 eV too large, while wide-gap BN's ionisation energy was 1.5 eV too small. Those tests were all without HSE06."}, "notes": ["The layer's other figures leave out spin–orbit coupling.", "The shortest contact between the crystal's layers is F–F.", "The layer was relaxed with about 14 Å of vacuum between its images, keeping its symmetry, and wasn't tested for distortions or unstable vibrations. Its cell is converged to about 0.3% by its stress, with any steps made between relaxations in fixed cells.", "The space group and the ground state are the bulk crystal's, as are the sizes of the errors in the later notes, though their warnings about the method hold for the layer too.", "The remaining notes are on the crystal's structure and ground state.", "The gap in r²SCAN+rVV10 is typically 20 to 30% too narrow, by our tests."], "caution": "Some of these results are doubtful; see the notes after them.", "structure": {"free_layer": {"layer_group_in_its_standard_setting": "p-3", "cell": {"a": 4.987, "b": 4.987, "gamma": 120.0}, "columns": ["element", "x", "y", "height_Å"], "atoms": [["Sn", 0.0, 0.0, 0.0], ["P", 0.6667, 0.3333, -1.596], ["P", 0.3333, 0.6667, 1.596], ["O", 0.3561, 0.0617, -1.191], ["O", 0.7055, 0.6439, -1.191], ["O", 0.9383, 0.2945, -1.191], ["O", 0.0617, 0.7055, 1.191], ["O", 0.2945, 0.3561, 1.191], ["O", 0.6439, 0.9383, 1.191], ["F", 0.6667, 0.3333, -3.133], ["F", 0.3333, 0.6667, 3.133]], "relaxed_in": "r²SCAN+rVV10"}, "bulk_crystal": {"cell": {"a": 5.005, "c": 6.66}, "sites": [["Sn", "1a", 0, 0, 0], ["P", "2d", "1/3", "2/3", 0.2386], ["O", "6g", 0.0645, 0.356, 0.1785], ["F", "2d", "1/3", "2/3", 0.4699]], "relaxed_in": "r²SCAN+rVV10", "starting_structure": "a calculated one from the Open Quantum Materials Database"}}, "values": {"exfoliation_energy_meV_per_Å2": 13.3, "exfoliation_energy_meV_per_atom": 26, "layer_band_gap_eV": 5.62, "layer_gap_is_direct": false, "layer_least_direct_gap_eV": 5.86, "layer_valence_top_at": "M", "layer_conduction_bottom_at": "Γ", "layer_band_gap_hse06_eV": 6.81, "layer_band_gap_with_spin_orbit_eV": 5.63, "layer_ionisation_energy_eV": 8.97, "layer_electron_affinity_eV": 3.35, "layer_magnetic_order": "none", "layer_thickness_between_outermost_nuclei_Å": 6.27, "layer_strain_when_freed_percent": -0.4, "layer_spacing_in_the_crystal_Å": 6.66, "shortest_contact_between_layers_Å": 2.92}, "ground_state": {"method": "r²SCAN+rVV10", "program": "dft", "energy_above_hull_meV_per_atom": 0, "magnetic_order": "none"}, "notes_on_the_results": {"notes": ["Where the edges lie is less sure than the gap, since other valleys may come close.", "In HSE06, by the DFT code, at the same positions and without spin–orbit coupling, the layer's gap is 6.81 eV, indirect by 0.27 eV. The crystal's gap in HSE06 is 6.64 eV.", "In the DFT code's r²SCAN+rVV10, the layer's gap is 5.63 eV with spin–orbit coupling and 5.62 eV without.", "The remaining notes are on the crystal's structure and ground state.", "The crystal's relaxation moved far from the starting structure."]}, "run_times": {"this_property": ["r²SCAN+rVV10 single point, 8 runs (11 atoms): from 8 s to 12 s (both of those: 100 k-points) on 4 vCPUs (AMD EPYC), summing to 81 s.", "r²SCAN+rVV10 relaxation in a fixed cell, 3 runs (11 atoms, 25 k-points, cell with vacuum): from 5 s (6 steps) to 8 s (5 steps) on 16 vCPUs (AMD EPYC), summing to 19 s.", "r²SCAN+rVV10 single point with band energies, 2 runs (11 atoms, 25 k-points, bands at 41 k-points, cell with vacuum): 5 to 11 s each on 16 vCPUs (AMD EPYC).", "r²SCAN+rVV10 single point with band energies, 2 runs (11 atoms, 25 k-points, bands at 24 k-points, cell with vacuum): 12 to 14 s each on 4 vCPUs (AMD EPYC).", "HSE06 single point with band energies, 2 runs (11 atoms): 11 s (16 k-points, bands at 2 k-points, cell with vacuum) and 11 s (36 k-points, bands at 1 k-point) on 16 vCPUs (AMD EPYC).", "r²SCAN+rVV10+SOC single point with band energies (11 atoms, 16 k-points, bands at 10 k-points, cell with vacuum): 8 s on 16 vCPUs (AMD EPYC).", "Together these used 24 vCPU-minutes."]}}